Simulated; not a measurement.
{"formula": "TbYAg2Se4", "space_group": "Cmm2", "property": "relaxed structure and formation energy", "method": {"name": "r²SCAN", "program": "our DFT code", "known_error": "On compounds of trivalent lanthanides with 4f in the core in our tests, it missed measured volumes by 1.5% and five formation enthalpies by 0.1 eV per atom on average. Its competing phases and elements may have used any of our builds. Put on one zero, their energies agreed within 0.13 meV per atom in nine of ten, but about one magnetic run in fifty ended in another state."}, "notes": ["A learned potential took the relaxation's first steps, and DFT finished it. No distortion of lower symmetry was looked for, except any that an order of spins or orbitals brings, so the crystal may be unstable against one.", "The hull is built from a list of measured and predicted phases of these elements, in the same method. Most of those were relaxed by a learned potential and then loosely by DFT, which in a few left the potential's cell as it was.", "A label such as Se1 counts that element's sites, in the structure's order.", "Our list of phases has no other structure of this formula, so none was compared.", "Tb is calculated as trivalent, with its 4f electrons held in the core, so their moment and levels are left out. Its PAW file is pslibrary's, regenerated with an added f projector that was set by agreement with VASP.", "Holding 4f in the core leaves false steps in formation energy from one lanthanide to the next. The energy above the hull mostly cancels these steps. A frozen 4f shell overstates the lanthanides' contraction. In our r²SCAN tests against measured cells, insulators' volumes were typically 2% too large with Pr or Nd and 1 to 2% too small with Dy to Tm, against 0.5% too large with Y, La or Lu.", "r²SCAN puts Cu's and Ag's filled d levels too high, so such a compound's gap is typically 0.6 to 1.1 eV too narrow, and can close."], "structure": {"cell": {"a": 9.593, "b": 9.588, "c": 4.288}, "sites": [["Ag", "4c", 0.25, 0.25, 0], ["Tb", "2a", 0, 0, 0.2134], ["Y", "2b", 0, 0.5, 0.7821], ["Se", "4d", 0.2021, 0, 0.7225], ["Se", "4e", 0, 0.2987, 0.2745]], "relaxed_in": "r²SCAN", "before_relaxation": {"source": "a calculated one from the Open Quantum Materials Database", "space_group": "Cmm2", "cell": {"a": 9.575, "b": 9.577, "c": 4.324}, "sites": [["Ag", "4c", 0.25, 0.25, 0], ["Tb", "2a", 0, 0, 0.2039], ["Y", "2b", 0, 0.5, 0.7959], ["Se", "4d", 0.2021, 0, 0.717], ["Se", "4e", 0, 0.2982, 0.2831]]}}, "values": {"formation_energy_eV_per_atom": -1.438, "energy_above_hull_meV_per_atom": 0, "band_gap_eV": 1.36, "gap_is_direct": true, "least_direct_gap_eV": 1.36, "density_g_per_cm3": 6.56, "volume_Å3_per_atom": 24.65, "magnetic_order_without_4f_moments": "none", "dimensions_of_bonding": 3, "is_polar": true, "nearest_neighbours_Å": {"Ag–Se": 2.71, "Tb–Se": 2.86, "Y–Se": 2.86}, "neighbours": {"Ag": "4 Se (2 at 2.71 and 2 at 2.72 Å) [AgSe₄, with angles of 101, 128 and 129°]", "Tb": "6 Se (2 at 2.86, 2 at 2.88 and 2 at 2.92 Å) [TbSe₆ octahedron, angles 83 to 96°]", "Y": "6 Se (2 at 2.86, 2 at 2.87 and 2 at 2.91 Å) [YSe₆ octahedron, angles 83 to 96°]", "Se1": "2 Ag at 2.72 Å, 2 Tb at 2.86 and 2.92 Å and 1 Y at 2.87 Å", "Se2": "2 Ag at 2.71 Å, 2 Y at 2.86 and 2.91 Å and 1 Tb at 2.88 Å"}, "shortest_distances_of_other_pairs_Å": {"Ag–Tb": 3.51, "Ag–Y": 3.52}, "lowest_mixture_of_other_formulas": [{"formula": "TbAgSe2", "space_group": "P-42_1m", "share_of_atoms": 0.5, "formation_energy_eV_per_atom": -1.44, "structure_is_by_analogy": true}, {"formula": "YAgSe2", "space_group": "P-42_1m", "share_of_atoms": 0.5, "formation_energy_eV_per_atom": -1.434, "structure_is_by_analogy": true}], "energy_above_that_mixture_meV_per_atom": 0}, "notes_on_the_results": {"notes": ["Through its 4 Se, Ag shares edges with 2 Tb and 2 Y, and corners with 4 Ag (Ag–Se–Ag 124°), 2 Tb and 2 Y. Through its 6 Se, Tb shares edges with 4 Ag and 2 Tb, and corners with 4 Ag and 8 Y. Through its 6 Se, Y shares edges with 4 Ag and 2 Y, and corners with 4 Ag and 8 Tb.", "The formation energy is relative to fcc Ag, hcp Tb (taken without spin, though weak 5d moments would lower that metal by about 20 meV per atom in r²SCAN with 4f frozen), hcp Y (ferromagnetic in r²SCAN, unlike the real metal; the moments lower that metal by about 40 meV per Y atom) and trigonal Se.", "No moments survive from a start with parallel spins.", "The band gap is direct, at Γ."]}, "run_times": {"relaxation_and_ground_state": ["The learned potential PET-OMat, first guess at the structure, which DFT may not use (8 atoms): 12 s on 4 vCPUs (AMD EPYC).", "Our DFT code, r²SCAN single point, 2 runs (8 atoms): 20 s (48 k-points, spin-polarised) and 45 s (192 k-points) on 4 vCPUs (Intel Xeon).", "Our DFT code, r²SCAN relaxation (8 atoms, 48 k-points, 6 steps): 30 s on 4 vCPUs (Intel Xeon).", "Our DFT code, r²SCAN single point with band energies, 2 runs (8 atoms, 48 k-points): 24 s (bands at 68 k-points) and 26 s (bands at 4 k-points) on 4 vCPUs (Intel Xeon).", "Together these used 10 vCPU-minutes."]}}